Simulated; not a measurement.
{"formula": "LaMg2Sn2", "space_group": "P4/mmm", "property": "orbital make-up of the electronic states", "method": {"name": "r²SCAN, with Löwdin's projections of the states", "program": "our DFT code", "known_error": "In our tests on 61 crystals, our DFT code and VASP agreed within 0.05 eV on a centre and 1 point on a share nine times in ten, but another choice of orbitals often changes a share by 10 to 60% of itself, and typically moves a centre by 0.1 eV, or by 0.3 for an early metal's d and 0.7 for a metal's p."}, "notes": ["Our DFT code projects the states on free atoms' orbitals, made orthogonal by Löwdin's method, and our own script averages over energy, so counts and shares are approximate.", "A shell's centre is the mean energy of the middle 80% of its filled states, over all its element's atoms, and its marks are the means around their 10% and 90% points. Its count includes its share of the bonds, so a formally empty shell has one too.", "Energies are from the Fermi level, and states are counted down to −12 eV, or −17 for La 5d, Sn 5s and Sn 5p. A shell may have gaps between its marks, so its centre is a mean and needn't be a level. Weight in a distant band can pull a mark far out, and the centre too.", "Densities of states are of both spins, and are converged to about 5%, except beside narrow peaks and in dips. Those at the Fermi level are averaged over about 0.1 eV, so beside a steep edge they take in its tail.", "The rest of the states lies in shells that aren't named, such as most elements' outer s, or in no orbital, as between the atoms. Most metals' empty p shells aren't projected on, so their neighbours' counts and shares take in part of that weight.", "The d shell of La is wide enough to take in part of the neighbours' states, so its weight in the filled states and at the Fermi level can be too high.", "The f shell of La is empty in the free atom, so its count is mixed in from other states, and its weight in the filled states and at the Fermi level depends much on the projection.", "These states are calculated without spin–orbit coupling, which would split Sn 5p."], "caution": "The crystal's structure or ground state is in some doubt; see the notes after the results.", "structure": {"cell": {"a": 4.54, "c": 6.506}, "sites": [["La", "1a", 0, 0, 0], ["Mg", "2e", 0, 0.5, 0.5], ["Sn", "2h", 0.5, 0.5, 0.2145]], "relaxed_in": "r²SCAN", "starting_structure": "a calculated one from the Alexandria database"}, "values": {"filled_shells": {"La 5d": {"electrons_per_atom": 2.3, "centre_eV": -1.97, "lower_mark_eV": -6.3, "upper_mark_eV": -0.4}, "La 4f": {"electrons_per_atom": 0.2, "centre_eV": -1.19, "lower_mark_eV": -3.8, "upper_mark_eV": -0.1}, "Sn 5s": {"electrons_per_atom": 1.5, "centre_eV": -7.65, "lower_mark_eV": -9.2, "upper_mark_eV": -3.3}, "Sn 5p": {"electrons_per_atom": 3.4, "centre_eV": -2.59, "lower_mark_eV": -5.5, "upper_mark_eV": -0.9}}, "states_at_the_fermi_level_per_eV_per_atom": 0.38, "mean_states_per_eV_per_atom_in_ranges_from_the_fermi_level": {"−1.5 to 0 eV": 0.43, "−0.3 to 0 eV": 0.36, "0 to 0.3 eV": 0.47, "0 to 1.5 eV": 0.63}, "shares_at_the_fermi_level_percent": {"Sn 5p": 37, "La 5d": 34, "La 4f": 7, "Sn 5s": 6, "the rest": 16}, "states_at_the_fermi_level_per_eV_per_atom_of_its_element": {"La 5d": 0.66, "La 4f": 0.14, "Sn 5s": 0.058, "Sn 5p": 0.35}}, "ground_state": {"method": "r²SCAN", "program": "our DFT code", "energy_above_hull_meV_per_atom": 55, "magnetic_order": "none"}, "notes_on_the_results": {"notes": ["Within 1.5 eV of the Fermi level the density of states, per eV and atom and averaged over about 0.1 eV, is highest (2.36) at the upper end of that range. Within 1.5 eV of the Fermi level it is lowest (0.25) at +0.55 eV.", "The remaining notes are on the crystal's structure and ground state.", "Another structure of this formula, one from Alexandria in space group I4/mmm, lies 20 meV per atom below the crystal."]}, "run_times": {"this_property": ["Our DFT code, r²SCAN single point with density of states (5 atoms, 384 k-points, 2,250-point k-mesh for the density of states): 30 s on 4 vCPUs (Intel Xeon)."]}}